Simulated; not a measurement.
{"formula": "Bi2Mo3O12", "space_group": "P2_1/c", "property": "the band gap in LAK, TASK, mTASK or HLE17, semilocal stand-ins for a hybrid", "method": {"name": "a meta-GGA made for gaps, starting from the crystal as relaxed in r²SCAN", "program": "VASP 6.6.1", "settings": {"functional": "LAK"}, "run_in": "LAK", "in_general": "Each meta-GGA is self-consistent on the ground state's structure and magnetic order, without spin–orbit coupling. Against measured gaps, our mean signed errors for s–p semiconductors and for insulators over 4.5 eV were: TASK +0.1 and −0.5 eV, mTASK +0.4 and +0.5, LAK −0.2 and −2.4, HLE17 −0.3 and −1.7, and r²SCAN −0.6 and −2.5. All were low for oxides with empty d shells, and TASK averaged −0.7 in oxides and fluorides. VASP gives the levels, and our own scripts find the band edges. Any check in GPAW calls Libxc through a wrapper of our own for LAK and HLE17, and makes some of its PAW files afresh."}, "structure": {"cell": {"a": 7.709, "b": 11.463, "c": 11.951, "beta": 114.61}, "sites": [["Bi", "4e", 0.09, 0.1294, 0.4181], ["Bi", "4e", 0.2634, 0.6329, 0.7562], ["Mo", "4e", 0.0435, 0.6139, 0.4191], ["Mo", "4e", 0.2601, 0.1321, 0.8006], ["Mo", "4e", 0.4241, 0.6501, 0.1073], ["O", "4e", 0.0444, 0.2087, 0.8007], ["O", "4e", 0.0606, 0.0542, 0.2394], ["O", "4e", 0.1276, 0.2108, 0.0783], ["O", "4e", 0.1345, 0.5493, 0.5777], ["O", "4e", 0.1564, 0.0584, 0.6603], ["O", "4e", 0.2219, 0.6962, 0.1489], ["O", "4e", 0.2319, 0.7043, 0.4328], ["O", "4e", 0.2962, 0.5606, 0.9791], ["O", "4e", 0.3035, 0.0289, 0.9111], ["O", "4e", 0.3754, 0.2069, 0.4284], ["O", "4e", 0.4568, 0.0503, 0.2799], ["O", "4e", 0.4881, 0.185, 0.7973]], "relaxed_in": "r²SCAN", "starting_structure": "a calculated one from the Materials Project"}, "values": {"band_gap_in_LAK_in_eV": 3.0, "excess_of_the_least_direct_gap_over_the_band_gap_in_LAK_in_eV": 0.02}, "notes_on_the_results": {"notes": ["Band gap in LAK, by VASP, on the structure that r²SCAN gave: 3.00 eV, indirect, from a point near k = (0.17, 0, 0.33) to Γ. At their nearest, the two edges' k-points lie 0.29 Å⁻¹ apart. The least direct gap is 3.02 eV, at a point near k = (0.1, 0, 0.34). Here k is in the reciprocal axes of the conventional cell.", "Band gap in r²SCAN itself, by our DFT code in the ground state: 2.90 eV, indirect, from a point near k = (0.17, 0, 0.33) to a point near k = (0.03, 0, 0.11)."]}, "run_times": {"this_calculation": ["VASP, LAK ground state and band-edge search (68 atoms, 12 k-points): 2.8 h on 16 vCPUs (Intel Xeon)."]}}